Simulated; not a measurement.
{"formula": "C23H14Br2O", "space_group": "P-1", "property": "relaxed structure and formation energy", "method": {"name": "r²SCAN+rVV10", "program": "dft", "known_error": "On molecular and organic crystals with hydrogen in our tests, none with a Hubbard U, it put 14 formation energies 0.1 eV per atom below their measured enthalpies, and made volumes 5% too small, on average. Its competing phases and elements may have used any of our builds. Put on one zero, their energies agreed within 0.13 meV per atom in nine of ten, but about one magnetic run in fifty ended in another state."}, "notes": ["The hull is built from a list of measured and predicted phases of these elements, in the same method. Most of those were relaxed by a learned potential and then loosely by DFT, which in a few left the potential's cell as it was.", "The formation energy leaves out zero-point energy, which matters with so much hydrogen.", "The cohesive energy is relative to free atoms, and not to free molecules.", "An organic compound can lie far above the hull and still keep, since its bonds change only over high barriers.", "The groups are judged by their atoms' distances, and leave out bonds to metals.", "A label such as C1 counts that element's sites, in the structure's order.", "The formation energy is relative to graphite, H₂ molecules, O₂ molecules and solid Br₂.", "Our list of phases has no other structure of this formula, so none was compared.", "In a crystal of molecules, the gap in r²SCAN+rVV10 was typically 35 to 45% narrower than by G₀W₀ in our tests."], "structure": {"cell": {"a": 9.903, "b": 10.133, "c": 10.522, "alpha": 108.41, "beta": 97.97, "gamma": 113.71}, "sites": [["C", "2i", -0.0006, 0.1536, 0.1496], ["C", "2i", 0.0324, 0.8304, 0.9753], ["C", "2i", 0.0856, 0.2232, 0.966], ["C", "2i", 0.1507, 0.1928, 0.2183], ["C", "2i", 0.1697, 0.8309, 0.4398], ["C", "2i", 0.1796, 0.1682, 0.3488], ["C", "2i", 0.2362, 0.2651, 0.035], ["C", "2i", 0.2293, 0.576, 0.6651], ["C", "2i", 0.2356, 0.747, 0.3696], ["C", "2i", 0.2469, 0.6046, 0.8062], ["C", "2i", 0.2446, 0.9349, 0.5826], ["C", "2i", 0.2695, 0.2518, 0.1614], ["C", "2i", 0.2813, 0.4792, 0.5861], ["C", "2i", 0.3143, 0.5334, 0.8671], ["C", "2i", 0.3403, 0.2071, 0.4221], ["C", "2i", 0.3507, 0.4081, 0.6463], ["C", "2i", 0.3651, 0.4357, 0.7877], ["C", "2i", 0.378, 0.7605, 0.436], ["C", "2i", 0.3813, 0.9493, 0.6509], ["C", "2i", 0.4066, 0.1233, 0.3514], ["C", "2i", 0.4142, 0.3117, 0.5667], ["C", "2i", 0.4473, 0.6742, 0.367], ["C", "2i", 0.4532, 0.8652, 0.5819], ["H", "2i", 0.0603, 0.2337, 0.8672], ["H", "2i", 0.0916, 0.891, 0.8049], ["H", "2i", 0.0604, 0.8194, 0.3885], ["H", "2i", 0.1496, 0.8609, 0.0283], ["H", "2i", 0.1759, 0.6301, 0.6166], ["H", "2i", 0.1904, 0.9996, 0.636], ["H", "2i", 0.2059, 0.6798, 0.8678], ["H", "2i", 0.2711, 0.462, 0.4774], ["H", "2i", 0.3247, 0.5525, 0.9762], ["H", "2i", 0.3285, 0.3077, -0.0096], ["H", "2i", 0.3481, 0.0424, 0.2418], ["H", "2i", 0.3878, 0.2869, 0.2152], ["H", "2i", 0.416, 0.3784, 0.8342], ["H", "2i", 0.3866, 0.591, 0.2584], ["O", "2i", 0.0756, 0.1131, 0.3971], ["Br", "2i", 0.1325, 0.6087, 0.1765], ["Br", "2i", 0.4716, 0.0832, 0.8464]], "relaxed_in": "r²SCAN+rVV10", "before_relaxation": {"source": "a measured one from the Crystallography Open Database", "space_group": "P-1", "cell": {"a": 9.968, "b": 10.549, "c": 10.732, "alpha": 109.75, "beta": 98.31, "gamma": 112.54}, "sites": [["C", "2i", 0.0029, 0.156, 0.1491], ["C", "2i", 0.0265, 0.8257, 0.9719], ["C", "2i", 0.0868, 0.2284, 0.9741], ["C", "2i", 0.1507, 0.1917, 0.2168], ["C", "2i", 0.1755, 0.8337, 0.4425], ["C", "2i", 0.1788, 0.1643, 0.3437], ["C", "2i", 0.2355, 0.2662, 0.0441], ["C", "2i", 0.2372, 0.5732, 0.6578], ["C", "2i", 0.2408, 0.7506, 0.3715], ["C", "2i", 0.2449, 0.5975, 0.7939], ["C", "2i", 0.2475, 0.9341, 0.5809], ["C", "2i", 0.2663, 0.2495, 0.1639], ["C", "2i", 0.2896, 0.4784, 0.5816], ["C", "2i", 0.3052, 0.524, 0.8543], ["C", "2i", 0.3373, 0.2, 0.4181], ["C", "2i", 0.3488, 0.4026, 0.6396], ["C", "2i", 0.3533, 0.4277, 0.7764], ["C", "2i", 0.3834, 0.7656, 0.44], ["C", "2i", 0.3841, 0.9513, 0.6515], ["C", "2i", 0.4026, 0.118, 0.3495], ["C", "2i", 0.4124, 0.3064, 0.562], ["C", "2i", 0.4515, 0.6806, 0.3725], ["C", "2i", 0.4564, 0.8683, 0.5815], ["H", "2i", 0.0654, 0.2398, 0.8924], ["H", "2i", 0.076, 0.8801, 0.8152], ["H", "2i", 0.0819, 0.8218, 0.3963], ["H", "2i", 0.126, 0.8509, 0.0176], ["H", "2i", 0.1965, 0.6209, 0.617], ["H", "2i", 0.2031, 0.9908, 0.6271], ["H", "2i", 0.2104, 0.662, 0.8452], ["H", "2i", 0.2856, 0.4647, 0.4906], ["H", "2i", 0.3125, 0.5404, 0.9464], ["H", "2i", 0.3144, 0.3032, 0.0088], ["H", "2i", 0.3538, 0.0517, 0.2554], ["H", "2i", 0.3664, 0.2773, 0.2105], ["H", "2i", 0.3904, 0.3773, 0.8165], ["H", "2i", 0.4021, 0.6123, 0.279], ["O", "2i", 0.0753, 0.1116, 0.3886], ["Br", "2i", 0.1379, 0.6139, 0.1807], ["Br", "2i", 0.4725, 0.0835, 0.8432]]}}, "values": {"formation_energy_eV_per_atom": 0.002, "energy_above_hull_meV_per_atom": 199, "cohesive_energy_eV_per_atom": 5.39, "band_gap_eV": 2.59, "gap_is_direct": true, "least_direct_gap_eV": 2.59, "density_g_per_cm3": 1.77, "volume_Å3_per_atom": 10.92, "magnetic_order": "none", "covalent_groups_of_non_metals_per_formula_unit": {"C23H14Br2O": 1}, "dimensions_of_bonding": 0, "is_polar": false, "nearest_neighbours_Å": {"C–H": 1.08, "C–O": 1.22, "C–C": 1.37, "C–Br": 1.9}, "neighbours": {"C1, C2, C3, C5, C7, C8, C10, C11, C12, C13, C14, C17, C20 and C22": "1 H at 1.08 to 1.09 Å and 2 C at 1.37 to 1.41 Å (C–C–C 120 to 123°)", "C4, C15, C16, C18, C21 and C23": "3 C at 1.37 to 1.50 Å", "C6": "1 O at 1.22 Å and 2 C at 1.48 and 1.50 Å", "C9 and C19": "2 C at 1.37 to 1.42 Å (122° apart) and 1 Br at 1.90 Å", "H1, H2, H3, H4, H5, H6, H7, H8, H9, H10, H11, H12, H13 and H14": "1 C at 1.08 to 1.09 Å", "O": "1 C at 1.22 Å", "Br1 and Br2": "1 C at 1.90 Å"}, "lowest_mixture_of_other_formulas": [{"formula": "C", "share_of_atoms": 0.512}, {"formula": "CH4", "space_group": "I-43m", "share_of_atoms": 0.312, "formation_energy_eV_per_atom": -0.258, "structure_is_from": "the Materials Project"}, {"formula": "(H3O)Br", "space_group": "R3m", "share_of_atoms": 0.125, "formation_energy_eV_per_atom": -0.827, "structure_is_from": "the Materials Project"}, {"formula": "HBr", "space_group": "Cmc2_1", "share_of_atoms": 0.05, "formation_energy_eV_per_atom": -0.264, "structure_is_from": "the Materials Project"}], "energy_above_that_mixture_meV_per_atom": 199}, "measured": ["Measured at an unlisted temperature: a = 9.968 Å, b = 10.549 Å, c = 10.732 Å, α = 109.75°, β = 98.31° and γ = 112.54° (Wang et al., Organic letters, 2012; COD 1508785). The relaxed volume is 6.2% smaller. In the measured cell, the relaxed fractional coordinates put every atom but H within 0.14 Å of its measured place, and every H within 0.29 Å. A measured place of H is often rough, above all where it was found with X-rays, which hardly see H and put it too near the atom that it is bonded to."], "notes_on_the_results": {"notes": ["DFT reaches this structure both by itself and after a learned potential has taken the relaxation's first steps. No distortion of lower symmetry was looked for, except any that an order of spins or orbitals brings, so the crystal may be unstable against one.", "Its volume ends 6% smaller than in the measured structure from which it began. The calculation leaves out thermal and zero-point expansion.", "The strongest bonds, judged by their lengths, form separate C₂₃H₁₄OBr₂ groups, and the shortest contact between those is H–H at 2.15 Å. Between atoms other than H it is C–O at 3.06 Å.", "No moments survive from a start with parallel spins.", "The band gap is direct, at the zone-boundary point k = (0, 0.5, 0). Here k is in the reciprocal axes of the conventional cell."]}, "run_times": {"relaxation_and_ground_state": ["The learned potential PET-MAD, first guess at the structure, which DFT may not use (80 atoms): 60 s on 4 vCPUs (AMD EPYC).", "r²SCAN+rVV10 single point, 2 runs (80 atoms, 18 k-points, spin-polarised): 16 to 49 s each on 16 vCPUs.", "r²SCAN+rVV10 relaxation, 4 runs (80 atoms): from 18 s (18 k-points, 2 steps) to 92 s (18 k-points, 13 steps) on 16 vCPUs, summing to 4.0 min.", "r²SCAN+rVV10 single point with band energies, 2 runs (80 atoms, 18 k-points): 37 s (bands at 32 k-points) and 74 s (bands at 84 k-points) on 16 vCPUs (Intel Xeon).", "Together these used 1.9 vCPU-hours."]}}